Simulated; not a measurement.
{"step": "MoCl5* → MoCl4* + Cl*", "covered_by": "H*, 6 in the cell, or 5.3 a nm²", "face": "Mo(110)", "about": "Part of a network of reactions for the thermal atomic layer deposition of Mo on itself. The slab was cut from the crystal at rev-vdW-DF2's lattice (a = 3.149 Å), and is 6.7 Å thick, with its lowest 50% of atoms held. In rev-vdW-DF2's tests of this slab with Cl, CO and an adatom, a finer k-mesh than the energies' moved an energy of adsorption by up to 0.03 eV (1.5%), a wider cell (where the site was the same) by 0.02 eV (0.8%), and more held layers by 0.02 eV (0.9%), where the percentages are of those energies' mean size. ", "method": "Plane-wave PAW DFT in our DFT code. rev-vdW-DF2 made the structures and vibrations, from starts that learned potentials proposed, and r²SCAN+rVV10, optB88-vdW and RPBE are single points on those structures. optB88-vdW is close kin to rev-vdW-DF2, so their agreement shows little. RPBE has no dispersion, so it binds large fragments too weakly, to the slab and to each other. A star marks what is adsorbed. Energies are electronic, with no zero-point energy unless they say so. PET-MAD ran with D3 dispersion. The slab is Mo64, with its lowest 32 atoms held, in a cell of 1.12 nm² by 25 Å, with a dipole correction. Its k-mesh is 2×2 shifted for structures and 3×3 for energies, which are extrapolated from a Gaussian smearing of 0.2 eV. Each energy had a search for lower electronic states. rev-vdW-DF2's also tested for a magnet, and the other methods have spin only where it found one. In a bond or a structure the slab's atoms are marked (s) and the layer's (l), and z is from the slab's highest atom under the layer alone. Atoms count as bonded within 1.22 times the sum of their covalent radii plus 0.1 Å, and hollows of different stacking aren't told apart. Wavenumbers are with the slab held still, so by the reduced mass the stretch of a bond to one of its atoms is too low, by up to about half where that atom is much the lighter. The layer is held still too, so the stretch of a heavy atom's bond to one of its light atoms can be several times too low. The layer's copies are spectators, and whatever the equation names is added to them. Every structure has that same count, which stay whole on the slab but are arranged anew, and its energy is taken against the layer alone, as its own search arranged it, which needn't be the lowest way. What is added can squeeze the spectators into the rest of a small cell, which can cost more than on a wide face at this coverage. Only a metal atom that is added, bare or in a complex, may bond to spectators, and not if one of its ligands is their like. Any other bond to one counts as another species, and so as another step. Whether such a layer would form, or last at a process's temperature, isn't tested here. Each reactant and product is at its lowest found, in a cell of its own with the whole layer. But MoCl5* was sought by landing the free molecule, so a lower form may lie behind a barrier. A path may pass through such a form, and the values still count from the given one.", "the_layer_alone_in_rev-vdW-DF2": {"copies_by_their_bonds": {"H to 3 Mo": 6}}, "search": "The learned potential PET-MAD began 18 scans and 40 guesses with the bonds half made, tried tops in 32 further arrangements of the spectators, and refined the lowest. DFT tried 4 of its lowest paths, and a lower one may exist. Moves between sites, of the spectators too, are taken to be faster than the step.", "known_errors": ["Against 15 barriers of small molecules on Ru, Rh, Ir and NiAl, derived from measurements (three are those of functionals that match molecular beams, one of them RPBE), the mean absolute error was 0.41 eV (46% of the mean size) in rev-vdW-DF2, 0.50 (55%) in r²SCAN+rVV10, 0.35 (39%) in optB88-vdW and 0.16 (18%) in RPBE. On average rev-vdW-DF2 put the 7 from the gas 0.56 eV (77%) too low, the 5 splittings on the surface 0.29 eV (31%) too low and the 3 recombinations 0.28 eV (22%) too high. In rev-vdW-DF2, 29 differences between them of over 0.2 eV (0.87 on average) were 58% off, and 86% had the right sign. So rev-vdW-DF2 missed our pass mark (0.2 eV and 25%, with differences under 50% off and 85% right in sign). RPBE met it. Trends between faces are barely tested. No measured case had a halogen, a precursor or a large ligand, or was on Mo or a silicide.", "In all 26 whole reactions that were checked against tabulated enthalpies (of metal halides, carbonyls and RuO₄), all four methods put the way from the gaseous precursor to the film too far uphill, by a mean 1.6 to 1.9 eV a molecule (47% to 57% of the mean size). Their spread doesn't show this error, and how it's shared among the steps is unknown.", "That check is of clean faces. Among spectators only two values were checked, water's binding among O on Ru and CO's barrier to burning among O on Rh (with 0.44 of a layer, against the measured 0.5), and the mean absolute error was 0.18 eV (20% of the mean size) in rev-vdW-DF2, 0.33 (37%) in r²SCAN+rVV10, 0.18 (21%) in optB88-vdW and 0.27 (30%) in RPBE. These are too few for a pass.", "A lower arrangement may exist. A fragment that is no step's reactant has seldom had such a start.", "Of 161 random states and tops on covered faces, a search twice as long from another seed found one lower by over 0.1 eV for 29 (18%), by 1.12 eV at most, and only a higher one for 25. It found one for 1 of the 2 that had none.", "In 14 random cases with no spin in the narrower cells, VASP's r²SCAN+rVV10 gave the saddles' heights over their two ends within 0.008 eV of this program's on average (1.0% of their mean size), and 0.04 eV at worst."], "outcome": "The top is a saddle that was converged on DFT's forces, with a negative curvature along its mode. DFT relaxations from its two sides gave the structures before and after it. Those could stop at 0.05 eV/Å, so either may be a shelf and no true minimum.", "top_above_the_reactants_eV": {"covered": {"rev-vdW-DF2": 0.0, "r²SCAN+rVV10": 0.02, "optB88-vdW": -0.01, "RPBE": -0.02, "range": "0.04 eV, of values near zero (0.03 eV without RPBE)"}}, "top_above_the_free_molecule_eV": {"covered": {"rev-vdW-DF2": -6.39, "r²SCAN+rVV10": -6.91, "optB88-vdW": -6.27, "RPBE": -4.14, "range": "2.77 eV, 47% of their mean size (0.64 eV without RPBE)", "signs": "agree"}}, "rates": {"about": "By transition-state theory, at kT/h over the highest in free energy of the top and the two sides, with no tunnelling, diffusion or count of equivalent paths. Where two fragments meet, a constant is per site, and is to be multiplied by both coverages. The adsorbate's atoms vibrate harmonically on a rigid slab, with imaginary modes and those under 50 cm⁻¹ raised to that, which understates the entropy of what is loosely bound. They leave out the layer's own vibrations and the entropy of its arrangements. The products apart have no energy here, so no rise to them is counted.", "°C": [200, 300, 400], "forward": {"rev-vdW-DF2_zero_point_change_to_the_top_eV": 0.0, "rev-vdW-DF2_prefactor_over_the_top_at_300_°C_per_s": "2.0e+12", "log10_rate_constant_per_s": {"rev-vdW-DF2": [12.4, 12.4, 12.3], "r²SCAN+rVV10": [12.2, 12.2, 12.2], "optB88-vdW": [12.4, 12.4, 12.4], "RPBE": [12.5, 12.5, 12.5], "range": [0.3, 0.3, 0.3], "range_without_RPBE": [0.2, 0.2, 0.2]}}, "from_the_gas": {"about": "Of an ideal gas that is trapped at every collision, and then either leaves or takes this step, on 15 sites a nm². It assumes a free way to where the path begins, which may be a ready hole in the layer, so the real chance may be orders of magnitude lower.", "collisions_per_site_and_s_at_10_Pa": [4900.0, 4400.0, 4100.0], "log10_chance_per_collision_if_the_way_in_is_free": {"rev-vdW-DF2": [0.0, 0.0, 0.0], "r²SCAN+rVV10": [0.0, 0.0, 0.0], "optB88-vdW": [0.0, 0.0, 0.0], "RPBE": [0.0, 0.0, 0.0], "range": [0.0, 0.0, 0.0], "range_without_RPBE": [0.0, 0.0, 0.0]}}}, "in_rev-vdW-DF2": {"apart": {"MoCl5*": "Mo to 4 Mo; Cl to 2 Mo (×3); Cl to 3 Mo", "MoCl4*": "Mo to 4 Mo; Cl to 1 Mo (×2); Cl to 2 Mo; Cl to 3 Mo"}, "along_the_path": {"before": {"eV_against_the_top_on_the_structures_mesh": 0.0, "parting_Mo1–Cl4_Å": 2.82, "bonded": "Mo to 4 Mo; Cl to 2 Mo (×3); Cl to 3 Mo"}, "top": {"eV_against_the_top_on_the_structures_mesh": 0.0, "parting_Mo1–Cl4_Å": 2.94, "bonded": "Mo to 4 Mo; Cl to 2 Mo (×3); Cl to 3 Mo"}, "after": {"eV_against_the_top_on_the_structures_mesh": -0.54, "parting_Mo1–Cl4_Å": 3.83, "bonded": "Mo to 4 Mo; Cl to 3 Mo (×3); Cl to 1 Mo"}}, "at_the_top": {"bonds_to_the_slab_Å": {"Mo1–Mo(s)": [2.55, 2.74, 2.76, 3.23], "Cl2–Mo(s)": [2.56, 2.58], "Cl3–Mo(s)": [2.49, 2.89], "Cl4–Mo(s)": [2.52, 2.59, 2.6], "Cl5–Mo(s)": [2.55, 2.63]}, "own_bonds_Å": {"Mo1–Cl2": 2.6, "Mo1–Cl3": 2.41, "Mo1–Cl4": 2.94, "Mo1–Cl5": 2.53, "Mo1–Cl6": 2.35}, "bader_charge_e": -1.79, "bader_charges_e": {"Mo1": 0.95, "Cl2": -0.56, "Cl3": -0.53, "Cl4": -0.57, "Cl5": -0.54, "Cl6": -0.54}, "work_function_eV": {"the_layer_alone": 4.86, "with_it": 5.4}, "wavenumbers_cm-1": "39i 55 66 68 98 117 126 153 157 160 187 205 218 233 237 244 287 348", "to_the_nearest_spectators_Å": ["Cl4–H(l) 2.86", "Cl5–H(l) 2.97", "Cl5–H(l) 3.08"], "structure_Å": "Mo1 0.00 0.00 2.06; Cl2 -2.31 -1.18 2.19; Cl3 -0.98 2.19 2.28; Cl4 1.32 -2.63 1.95; Cl5 2.13 1.35 2.26; Cl6 0.24 -0.53 4.34; Mo(s) -1.07 -0.97 -0.05; Mo(s) -1.86 1.67 0.01; Mo(s) 1.65 -0.89 0.03; Mo(s) 0.84 1.72 0.10; Mo(s) -3.73 -0.86 0.07; Mo(s) -0.14 -3.50 -0.01; Mo(s) 2.68 -3.49 0.01; Mo(s) 3.52 1.62 0.04; H(l) 2.26 -5.18 1.05; H(l) 3.95 3.35 1.02; H(l) 4.89 0.75 1.04"}}, "notes": ["The clean face's top is no saddle.", "Past the top further bonds part, to give MoCl3* + 2 Cl*, so the path doesn't end at the equation's products."], "doubts": ["The barrier to getting through the layer from the gas has no estimate here, and may be what limits this step.", "Some of these results are doubtful; see the notes after them."], "notes_on_the_results": {"doubts": ["On PET-MAD 22 of 56 starts of MoCl5* broke up, so it may split where it reaches the slab, as most of those starts put it in a ready hole in the layer. Its state is only the lowest that stayed whole.", "On PET-MAD 19 of 56 starts of MoCl4* broke up, so it may split where it reaches the slab, as most of those starts put it in a ready hole in the layer. Its state is only the lowest that stayed whole.", "In rev-vdW-DF2 4 of 5 starts of MoCl4* on the clean face didn't stay as they were. The lowest of those became MoCl2* + 2 Cl*, 0.98 eV below the given state, which may be short-lived.", "On PET-MAD 63 of 64 starts of MoCl4* on the clean face broke up, so it may split as it lands. Its state is only the lowest that stayed whole."]}, "run_times": ["a search for a fragment's layers with the learned potential PET-MAD (90 atoms): 822 s on 16 vCPUs (AMD EPYC).", "anneals by molecular dynamics, and relaxations with a learned potential, and not DFT (70 atoms): 67 s on one shared H100.", "relaxations with a learned potential, and not DFT (70 atoms): 1 s on one shared H100.", "rev-vdW-DF2 relaxation of a slab in our DFT code, 4 runs (70 atoms): 33 to 42 s each on 16 vCPUs (AMD EPYC).", "rev-vdW-DF2 single point on a slab in our DFT code, with a search for lower electronic states, 4 runs (70 to 76 atoms): 22 to 339 s each on 16 vCPUs (AMD EPYC).", "a search for a fragment's poses with the learned potential PET-MAD (70 atoms): 334 s on 16 vCPUs (AMD EPYC).", "a search for a step's saddles with the learned potential PET-MAD, 2 runs (70 to 76 atoms): 489 to 656 s each on 16 vCPUs (AMD EPYC).", "a search for a fragment's poses among spectators with the learned potential PET-MAD (76 atoms): 364 s on 16 vCPUs (AMD EPYC).", "rev-vdW-DF2 search for a saddle and its ends in our DFT code, with the learned potential PET-MAD choosing the steps (76 atoms): 1,381 s on 16 vCPUs (AMD EPYC).", "r²SCAN+rVV10 single point on a slab in our DFT code, with a search for lower electronic states, 2 runs (70 to 76 atoms): 117 to 122 s each on 16 vCPUs (AMD EPYC).", "optB88-vdW single point on a slab in our DFT code, with a search for lower electronic states, 2 runs (70 to 76 atoms): 33 to 47 s each on 16 vCPUs (AMD EPYC).", "RPBE single point on a slab in our DFT code, with a search for lower electronic states, 2 runs (70 to 76 atoms): 31 to 54 s each on 16 vCPUs (AMD EPYC).", "rev-vdW-DF2 force constants of an adsorbate by finite differences in our DFT code (76 atoms): 355 s on 16 vCPUs (AMD EPYC)."]}